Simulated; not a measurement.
{"material": "amorphous Al₄₀Sn₃₀In₂₀Ga₁₀ oxide", "nominal_atomic_percent": {"Al": 15.09, "Ga": 3.77, "In": 7.55, "O": 62.26, "Sn": 11.32}, "how_its_cells_were_made": "The learned potential PET-MAD-S 1.6 cooled 6 melts of about 98 atoms (starting temperature 3400 to 3800 K) at 75 to 84 K/ps, with its pressure corrected to DFT's, to 45% of their starting temperature, and then to 300 K in a few ps. VASP, in r²SCAN+rVV10 without spin, then relaxed each glass's atoms and volume at 0 K. Springs kept the hot anions from pairing. So fast a quench leaves more disorder than a real glass has, and the composition may really crystallise or unmix.", "cell": "Number 6 of 6. One cell's values scatter about the glass's.", "atoms_in_the_cell": {"Al": 15, "Ga": 3, "In": 8, "O": 61, "Sn": 11}, "structure": {"method": "A learned potential's quench, last relaxed in r²SCAN+rVV10 by our DFT code.", "cubic_cell_side_angstrom": 10.625, "positions_angstrom": {"Al": [[7.49, 2.82, 9.05], [9.24, 9.84, 6.23], [4.77, 3.84, 1.28], [0.34, 4.59, 4.07], [7.08, 5.76, 0.09], [1.52, 9.68, 9.62], [0.98, 8.53, 4.09], [5.67, 0.29, 8.79], [1.65, 4.33, 7.45], [5.47, 7.62, 8.43], [8.3, 3.62, 1.39], [2.6, 6.94, 6.29], [7.62, 5.2, 7.62], [5.3, 8.87, 3.38], [8.28, 10.61, 9.54]], "Ga": [[5.39, 2.83, 6.34], [6.16, 0.26, 5.65], [2.48, 7.06, 9.38]], "In": [[8.53, 9.6, 3.39], [7.88, 3.53, 4.65], [1.84, 4.46, 0.88], [6.72, 8.66, 0.8], [4.54, 4.52, 8.99], [6.81, 1.2, 1.66], [3.14, 0.41, 3.84], [2.96, 1.39, 7.36]], "O": [[7.68, 9.93, 5.39], [1.05, 10.0, 0.64], [6.58, 9.92, 2.6], [9.7, 1.01, 10.07], [2.65, 8.9, 3.59], [0.66, 7.96, 2.44], [8.91, 0.64, 2.12], [5.58, 4.49, 5.18], [1.49, 0.48, 8.61], [2.23, 6.56, 0.52], [8.35, 7.97, 2.12], [1.07, 2.62, 7.06], [7.24, 1.16, 8.55], [1.61, 2.24, 0.87], [9.94, 6.46, 10.51], [1.75, 3.43, 4.2], [9.77, 6.05, 4.05], [4.71, 8.19, 1.84], [3.39, 5.9, 5.07], [5.84, 9.29, 8.29], [1.17, 4.25, 9.25], [5.65, 4.87, 0.27], [6.61, 10.57, 10.53], [3.69, 4.57, 2.41], [3.46, 3.61, 7.39], [9.21, 8.09, 6.85], [6.67, 7.24, 9.93], [0.59, 5.11, 2.37], [0.96, 0.86, 3.19], [4.89, 10.13, 4.56], [3.02, 8.84, 10.06], [8.11, 5.39, 1.47], [0.87, 8.24, 8.85], [7.81, 4.8, 9.4], [3.57, 3.52, 10.57], [4.92, 2.14, 1.68], [9.87, 0.96, 6.13], [1.14, 7.57, 5.57], [2.1, 6.08, 7.75], [4.26, 6.53, 9.13], [9.31, 10.2, 8.04], [6.86, 2.0, 5.55], [9.45, 5.95, 8.03], [0.66, 4.94, 5.94], [6.29, 3.7, 7.88], [8.25, 5.05, 6.0], [4.13, 1.04, 9.36], [3.45, 10.56, 1.78], [5.06, 1.0, 7.07], [6.42, 6.48, 7.36], [9.9, 3.5, 0.7], [4.14, 2.28, 4.9], [8.63, 8.99, 10.19], [2.08, 0.57, 5.63], [10.14, 9.36, 4.66], [7.36, 2.7, 0.18], [9.17, 3.06, 8.36], [7.36, 3.04, 2.74], [6.11, 7.54, 4.18], [4.17, 7.68, 6.74], [9.88, 3.17, 4.22]], "Sn": [[3.4, 1.43, 0.5], [3.63, 4.07, 4.3], [10.35, 1.4, 8.09], [0.61, 1.82, 4.95], [5.37, 6.5, 5.6], [0.07, 1.02, 1.3], [9.56, 7.86, 8.91], [9.9, 4.59, 9.62], [9.83, 6.62, 1.98], [9.94, 6.43, 6.01], [2.67, 8.51, 1.5]]}}, "density": {"method": "The volume that VASP's r²SCAN+rVV10 gave after the learned potential's quench.", "known_error": "It was 4% from the measured density (root mean square) in 45 oxide glasses and dense films.", "g_per_cm3": 5.28}, "thermal_conductivity": {"method": "Calculated by the harmonic theory of Allen and Feldman, in r²SCAN+rVV10 without spin, by our plane-wave PAW DFT code. That relaxed the cell's atoms again at its volume, to 0.003 eV/Å, and found its force constants by perturbation theory, at 500 eV and Γ. They were interpolated to 4×4×4 wavevectors, with the long-ranged forces of the Born charges. A mode's diffusivity sums its couplings to the others by the heat flux, and we gave that sum's delta function a Gaussian's standard deviation of 1.3 meV, which is four spacings of the lower half of the modes. The modes have Bose–Einstein statistics, and the structure is frozen at every temperature. Anharmonicity, the long free paths of sound waves, any electrons' heat and a film's interfaces are left out.", "known_error": "It usually reads low, and it failed its check on films. For about 55 bulk oxide glasses at room temperature, it gave a median 0.8 of the measured value, and 0.65 to 1.1 for eight in ten. About a quarter of those were measured as diffusivities, which we multiplied by our own heat capacities. For 19 oxide and nitride films the median was 0.8 too, but that range was 0.5 to 1.6, and it predicted the changes between one laboratory's films no better than assuming none. In–Zn and In–Ga–Zn oxides read 0.45 to 0.75, and no oxide of Hf or Zr could be checked. Other temperatures are nearly unchecked, and the cold values can be much lower still, as Si₃N₄'s was at 100 K.", "at_300_k_w_per_m_k": 0.831, "along_x_y_and_z_at_300_k_w_per_m_k": [0.812, 0.859, 0.822], "by_temperature_w_per_m_k": {"100 K": 0.405, "150 K": 0.565, "200 K": 0.683, "250 K": 0.769, "300 K": 0.831, "400 K": 0.91, "500 K": 0.954, "600 K": 0.981}}, "dielectric_response": {"method": "Perturbation theory in r²SCAN+rVV10 by our DFT code, on a shifted 2×2×2 mesh, with the ions' part from the harmonic modes at Γ. One soft mode can dominate that part in a cell.", "known_error": "These weren't themselves checked against measurements. In 356 oxide cells both constants were a median 2% above those of a method in VASP, whose static constant erred by about 25% against measured oxides. That one was 1.6 to 1.8 times too high for five of nine films with much La or Zr, and only 0.4 to 0.6 of the four highest measured constants, those of Nb₂O₅, SrTa₂O₆, LaLuO₃ and a bismuth borate.", "electronic_dielectric_constant": 3.65, "static_dielectric_constant": 11.6, "mean_born_charges_e": {"Al": 2.81, "Ga": 3.01, "In": 3.29, "O": -1.98, "Sn": 3.93}}, "run_times": ["r²SCAN+rVV10 relaxation, perturbation theory with a field and Allen–Feldman sums in our DFT code (98 atoms): 622 s on 16 vCPUs (AMD EPYC)."]}